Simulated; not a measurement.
{"formula": "TiTa2Se2S4", "space_group": "P3m1", "property": "band gap", "method": {"name": "HSE06, without phonons or spin–orbit coupling", "program": "dft", "known_error": "In our tests HSE06 left no gap in two magnets that are measured to have one of about 1 eV or more."}, "notes": ["The calculation keeps the crystal's symmetry, so it could miss a gap that needs orbitals or charges to order, or atoms to pair.", "Spin–orbit coupling, which is left out, can open a gap in a partly filled 4d or 5d shell.", "An atomic sphere holds only a third to three quarters of a 4d or 5d ion's spin.", "The remaining notes are on the crystal's structure and ground state.", "The magnetic orders were compared without spin–orbit coupling, which is strong on Ta, and can change which is lowest."], "caution": "The crystal's structure or ground state is in some doubt; see the notes after the results.", "values": {"band_gap_eV": 0.0, "sizes_of_the_largest_moments_within_atomic_spheres_μB": {"Ta": 0.39}}, "structure": {"cell": {"a": 3.37, "c": 19.287}, "sites": [["Ti", "1a", 0, 0, 0], ["Ta", "1a", 0, 0, 0.3532], ["Ta", "1b", "1/3", "2/3", 0.6715], ["Se", "1b", "1/3", "2/3", 0.0844], ["Se", "1b", "1/3", "2/3", 0.9155], ["S", "1a", 0, 0, 0.5916], ["S", "1a", 0, 0, 0.7516], ["S", "1b", "1/3", "2/3", 0.2732], ["S", "1b", "1/3", "2/3", 0.4332]], "relaxed_in": "r²SCAN+rVV10", "starting_structure": "a calculated one from the Alexandria database"}, "ground_state": {"method": "r²SCAN+rVV10", "program": "dft", "energy_above_hull_meV_per_atom": 67, "band_gap_eV": 0.0, "band_gap_with_spin_orbit_eV": 0.0, "magnetic_order": "ferromagnetic", "kind_of_order_is_decided_in_this_method": false}, "notes_on_the_results": {"notes": ["It isn't counted as a half-metal in HSE06: the minority spin has a gap of 0.46 eV, but the Fermi level lies at or beyond its upper edge.", "The remaining notes are on the crystal's structure and ground state.", "The magnetic order is undecided, since the lowest states are too close to rank with confidence. DFT often gives a metal weak moments that the real one lacks, so this one's may not be real."]}, "run_times": {"this_property": ["HSE06 single point with band energies (9 atoms, 144 k-points, bands at 6 k-points, spin-polarised): 1.8 min on 16 vCPUs (AMD EPYC).", "HSE06 single point with band energies (9 atoms, 144 k-points, bands at 6 k-points, spin-polarised): 71 s on 32 vCPUs (AMD EPYC).", "PBEsol+U single point, 4 runs (9 atoms, 25 k-points, spin-polarised): 5 to 12 s each on 4 vCPUs (AMD EPYC), summing to 34 s.", "PBEsol+U search for the lowest filling of the orbitals (9 atoms, 25 k-points, spin-polarised, light settings): 69 s on 4 vCPUs (AMD EPYC).", "Together these used 73 vCPU-minutes."]}}